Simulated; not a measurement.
{"formula": "CaCo2In5", "space_group": "Immm", "property": "relaxed structure and formation energy", "method": {"name": "r²SCAN", "program": "dft", "known_error": "On magnetic metals in our tests, it missed measured formation enthalpies by 0.08 eV per atom and volumes by 2% on average. Its competing phases and elements may have used any of our builds. Put on one zero, their energies agreed within 0.13 meV per atom in nine of ten, but about one magnetic run in fifty ended in another state."}, "notes": ["A learned potential took the relaxation's first steps, and DFT finished it. No distortion of lower symmetry was looked for, except any that an order of spins or orbitals brings, so the crystal may be unstable against one.", "The hull is built from a list of measured and predicted phases of these elements, in the same method. Most of those were relaxed by a learned potential and then loosely by DFT, which in a few left the potential's cell as it was.", "In our tests the cohesive energies of 22 transition metals missed by 0.4 eV per atom on average, and a compound carries its elements' errors in proportion.", "The states at the Fermi level are averaged over about 0.1 eV.", "A label such as In1 counts that element's sites, in the structure's order.", "Our list of phases has no other structure of this formula, so none was compared.", "r²SCAN puts the magnetic metals Cr, Fe and Co too low in energy beside many of their compounds, so one that has been made can seem unstable, most of all where that element is among its competing phases. In our tests, the formation energies of CoSb, Co₂P, Zr₂Co, HfCo₂, FeGe, FeSi and Cr₃Si lay about 0.1 to 0.2 eV per atom above measured ones, but those of Pt's alloys with Cr or Fe (CrPt₃, FePt, FePt₃ and Fe₃Pt) lay about as far below.", "r²SCAN can give a metal moments that are too large, or that the real one lacks, and can choose the wrong order."], "caution": "Some of these results are doubtful; see the notes after them.", "structure": {"cell": {"a": 4.218, "b": 7.825, "c": 10.685}, "sites": [["Ca", "2a", 0, 0, 0], ["Co", "4j", 0.5, 0, 0.2597], ["In", "2d", 0.5, 0, 0.5], ["In", "8l", 0, 0.1998, 0.3462]], "relaxed_in": "r²SCAN", "before_relaxation": {"source": "a guess, made by putting other elements into a known structure and scaling its cell", "space_group": "Immm", "cell": {"a": 4.074, "b": 7.698, "c": 10.573}, "sites": [["Ca", "2a", 0, 0, 0], ["Co", "4j", 0.5, 0, 0.2634], ["In", "2d", 0.5, 0, 0.5], ["In", "8l", 0, 0.2011, 0.3471]]}}, "values": {"formation_energy_eV_per_atom": -0.069, "energy_above_hull_meV_per_atom": 161, "cohesive_energy_eV_per_atom": 3.01, "band_gap_eV": 0.0, "states_at_fermi_level_per_eV_per_atom": 0.29, "unenhanced_sommerfeld_coefficient_mJ_per_K2_per_mol_of_atoms": 0.67, "density_g_per_cm3": 6.89, "volume_Å3_per_atom": 22.04, "magnetic_order": "antiferromagnetic", "kind_of_order_is_decided_in_this_method": true, "net_moment_μB_per_formula_unit": 0.0, "dimensions_of_bonding": 3, "is_polar": false, "nearest_neighbours_Å": {"Co–In": 2.57, "Ca–Co": 3.49}, "neighbours": {"Ca": "4 Co at 3.49 Å, 14 In (8 at 3.56, 2 at 3.91 and 4 at 4.02 Å) and 2 Ca at 4.22 Å", "Co": "7 In (1 at 2.57, 2 at 2.61 and 4 at 2.78 Å) and 2 Ca at 3.49 Å", "In1": "2 Co at 2.57 Å (180° apart), 8 In at 3.10 Å and 2 Ca at 3.91 Å", "In2": "3 Co (1 at 2.61 and 2 at 2.78 Å), 6 In at 3.05 to 3.29 Å and 2 Ca at 3.56 Å"}, "lowest_mixture_of_other_formulas": [{"formula": "CaIn2", "space_group": "P6_3/mmc", "share_of_atoms": 0.375, "formation_energy_eV_per_atom": -0.594, "structure_is_from": "the Materials Project"}, {"formula": "In", "space_group": "Cmce", "share_of_atoms": 0.375, "formation_energy_eV_per_atom": -0.019, "lies_below_the_elements_reference": true, "structure_is_by_analogy": true}, {"formula": "Co", "share_of_atoms": 0.25}], "energy_above_that_mixture_meV_per_atom": 161}, "notes_on_the_results": {"notes": ["The formation energy is relative to fcc Ca, ferromagnetic fcc Co (lower in r²SCAN than its usual form) and tetragonal In.", "In its magnetic order, a distortion strains the crystal by up to 0.4% and shifts atoms by up to 0.01 Å, which is averaged out in the structure that is given.", "Its electrons could fill whole bands, but these overlap the next by at least 1.23 eV.", "The search for the ground state also went on from the structure and moments of another calculation of this crystal, which had ended lower than its usual starts, and whose times aren't counted here."]}, "run_times": {"relaxation_and_ground_state": ["The learned potential PET-OMat, first guess at the structure, which DFT may not use (8 atoms): 10 s on 4 vCPUs (AMD EPYC).", "r²SCAN single point, 6 runs (8 atoms): from 10 s (48 k-points, spin-polarised) to 1.8 min (288 k-points, spin-polarised, light settings) on 4 vCPUs (Intel Xeon), summing to 4.3 min.", "r²SCAN single point, 12 runs (spin-polarised): from 9 s (16 atoms, 144 k-points, light settings) to 70 s (16 atoms, 288 k-points) on 16 vCPUs (Intel Xeon), summing to 6.2 min.", "r²SCAN relaxation, 3 runs (spin-polarised): from 21 s (8 atoms, 288 k-points, 6 steps) to 50 s (16 atoms, 135 k-points, 4 steps) on 16 vCPUs (Intel Xeon), summing to 1.9 min.", "r²SCAN relaxation (16 atoms, 135 k-points, spin-polarised, 5 steps): 9.5 min on 32 vCPUs (Intel Xeon).", "r²SCAN single point (16 atoms, 288 k-points, spin-polarised): 12 min on 32 vCPUs (Intel Xeon).", "r²SCAN single point (16 atoms, 288 k-points, spin-polarised): 3.6 min on 16 vCPUs (Intel Xeon).", "r²SCAN single point, 14 runs (spin-polarised): from 29 s (8 atoms, 288 k-points, light settings) to 3.0 min (16 atoms, 288 k-points) on 4 vCPUs (Intel Xeon), summing to 20 min.", "r²SCAN relaxation, 2 runs (16 atoms, 135 k-points, spin-polarised, 5 steps): 28 s to 1.9 min each on 16 vCPUs (Intel Xeon).", "r²SCAN relaxation, 2 runs (spin-polarised): 35 s (8 atoms, 288 k-points, 4 steps) and 1.8 min (16 atoms, 120 k-points, 7 steps) on 4 vCPUs (Intel Xeon).", "r²SCAN single point with band energies (16 atoms, 288 k-points, bands at 232 k-points, spin-polarised): 91 s on 16 vCPUs (Intel Xeon).", "Together these used 18 vCPU-hours."]}}